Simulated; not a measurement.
{"formula": "CrPaRuO6", "space_group": "P-31c", "property": "magnetic ordering temperature, exchange couplings and magnons", "method": {"name": "r²SCAN linear response, with a classical Monte Carlo", "program": "The DFT code and UppASD 6.0.2"}, "notes": ["These values belong to the calculated collinear order, which may well not be the real one, and another order would have others.", "The spins are turned slightly, with all the electrons free to relax, and the energy is mapped on E = −Σ J e·e over pairs of unit vectors, so a positive J favours parallel spins.", "In a ferrimagnet the Curie–Weiss temperature describes only the susceptibility far above the transition, and says little about the transition itself.", "The response leaves out the U with which the crystal was relaxed.", "The Curie–Weiss temperature is much rougher than an ordering temperature, and can have the wrong sign where couplings compete.", "A coupling's neighbours are the number of such pairs that an atom of its first site has, on average.", "The values leave out spin–orbit coupling.", "The remaining notes are on the crystal's structure and ground state.", "Few compounds of Pa have been made, so a missing competing phase is likelier than usual.", "The magnetic orders were compared without spin–orbit coupling, which is strong on Ru, and can change which is lowest.", "r²SCAN+U can choose the wrong magnetic order, or give one to a crystal that really has none."], "caution": "Some of these results are doubtful; see the notes after them.", "values": {"curie_temperature_K": 183, "mean_field_temperature_K": 250, "curie_weiss_temperature_K": -220, "model_keeps_the_order": true, "magnon_bandwidth_meV": 80, "spin_wave_stiffness_meV_Å2": 597, "exchange_stiffness_pJ_per_m": 2.3, "mean_spins_with_what_they_induce_μB": {"Cr": 2.81, "Ru": 1.81}, "chief_couplings": [{"pair": "Cr–Ru", "distance_Å": 3.73, "neighbours": 4, "spins": "opposed", "J_meV": -14.1}, {"pair": "Cr–Ru", "distance_Å": 3.73, "neighbours": 2, "spins": "opposed", "J_meV": -3.4}, {"pair": "Cr–Cr", "distance_Å": 5.27, "neighbours": 6, "spins": "parallel", "J_meV": -0.9}, {"pair": "Cr–Cr", "distance_Å": 5.27, "neighbours": 2, "spins": "parallel", "J_meV": 0.2}, {"pair": "Cr–Cr", "distance_Å": 5.27, "neighbours": 4, "spins": "parallel", "J_meV": -0.2}, {"pair": "Cr–Cr", "distance_Å": 7.45, "neighbours": 4, "spins": "parallel", "J_meV": 0.9}, {"pair": "Cr–Cr", "distance_Å": 7.45, "neighbours": 2, "spins": "parallel", "J_meV": 0.4}, {"pair": "Ru–Ru", "distance_Å": 6.8, "neighbours": 4, "spins": "parallel", "J_meV": 0.9}, {"pair": "Ru–Ru", "distance_Å": 6.8, "neighbours": 2, "spins": "parallel", "J_meV": -0.6}, {"pair": "Ru–Ru", "distance_Å": 6.8, "neighbours": 6, "spins": "parallel", "J_meV": 0.1}]}, "structure": {"cell": {"a": 5.266, "c": 8.619}, "sites": [["Cr", "2c", "1/3", "2/3", 0.25], ["Pa", "2d", "2/3", "1/3", 0.25], ["Ru", "2b", 0, 0, 0], ["O", "12i", 0.0273, 0.3371, 0.1251]], "relaxed_in": "r²SCAN+U (U = 1 eV on Cr)", "starting_structure": "a calculated one from the Alexandria database"}, "ground_state": {"method": "r²SCAN+U", "program": "dft", "energy_above_hull_meV_per_atom": 213, "magnetic_order": "ferrimagnetic", "kind_of_order_is_decided_in_this_method": false}, "notes_on_the_results": {"notes": ["In this calculation it is an insulator, with a gap of 0.26 eV. That is judged on a k-mesh, between whose points so narrow a gap may close.", "All of one atom's couplings add up to: Cr +61.9, Ru +67.5 meV. In such a sum each counts as positive where it favours this order. The model fades them out between 7 and 14 Å, and each sum is of the faded ones, though the chief couplings are given whole. Pairs that the crystal's symmetry relates have different couplings in this order, which no Heisenberg model on a rigid lattice would give. One cause may be that the order strains the cell, so that the pairs' lengths differ from those listed by up to 0.05 Å. The couplings are therefore averaged for all but the magnons, and then add up to: Cr +61.9, Ru +67.5 meV. In the model, parallel spins lie 63 meV per spin above this order, with the structure held.", "In the model this order is stable against every small turn, so no spiral, canting or other order lies lower.", "The magnons are from linear spin-wave theory without anisotropy. Their stiffness is the geometric mean of three principal values that run from 300 to 970 meV Å².", "The response is on a k-mesh of 72 points, with a smearing of 0.05 eV.", "Moments on 4d and 5d elements, here Ru, often shrink when they're turned far, which this model leaves out.", "With the same couplings, quantum spins that all had one S would have mean-field and Curie–Weiss temperatures (S + 1)/S times as large as these classical ones. But the model's moments differ in size, and if the real spins do too, no such factor holds.", "For Cr, Mn, Fe and Ni, r²SCAN's couplings are usually too strong (judging by Alaei et al., arXiv:2504.15764). Classical spins order too low, which partly hides that in the temperature.", "The remaining notes are on the crystal's structure and ground state.", "The magnetic order is undecided, since the states that were compared may fill their orbitals differently.", "A distortion to a lower symmetry strains the crystal by up to 0.8% and shifts atoms by up to 0.02 Å, which is averaged out in the structure that is given.", "The crystal has moments on Ru, which has no U, and in our tests on such compounds so narrow a gap in r²SCAN+U was typically a seventh of HSE06's."]}, "run_times": {"this_property": ["r²SCAN single point (36 atoms, 45 k-points, spin-polarised, light settings): 33 s on 16 vCPUs (Intel Xeon).", "r²SCAN single point with exchange couplings (36 atoms, 72 k-points, spin-polarised): 16 min on 16 vCPUs (Intel Xeon).", "UppASD, classical Heisenberg Monte Carlo temperature scan with the model's ground state and spin waves (8 spins and 948 couplings per cell, supercells of some thousands of spins): 2.1 min on 2 vCPUs (AMD EPYC).", "Together these used 4.5 vCPU-hours."]}}